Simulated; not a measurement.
{"formula": "GaAl7N8", "space_group": "Cm", "property": "point defect", "of": {"defect": "Ga vacancy"}, "method": {"name": "HSE06 supercell at one k-point, with the atoms relaxed from where r²SCAN left them after a search in PBEsol, and corrected for its size, with r²SCAN's changes of energy in a larger supercell of 128 atoms", "program": "VASP 6.6.1, with our DFT code for the band gap and the permittivities, and pydefect 0.10.1 for the correction", "known_error": "This sort of defect wasn't checked systematically, but donors' levels deeper than 0.1 eV were 0.3 eV from measured ones on average, and anion vacancies' 0.5 eV; it binds localised holes less deeply than our study in r²SCAN, by up to 2 eV in the widest gaps; those tests had no larger supercell and no relaxation in the hybrid."}, "notes": ["Charges from +3 to −3 were calculated, in a supercell of 64 atoms whose images lie 9.6 Å apart. There, at one mean-value k-point, away from Γ, VASP relaxed 41 defect structures with PBEsol, and then, with r²SCAN, the best at each charge that the defect held. A relaxation stops, often at its first step in the second functional, once it is predicted to gain under 4 meV more in the first or 8 meV in the second, and that gain is counted. One that runs out of steps may have up to 50 meV left. The size correction (after Kumagai and Oba) uses a static permittivity of 7.9 to 9.2 by axis.", "The remaining notes are on the crystal's structure and ground state.", "The gap in r²SCAN is typically 20 to 30% too narrow, by our tests."], "caution": "Some of these results are doubtful; see the notes after them.", "values": {"host_band_gap_eV": 5.23, "stable_charges": null, "transition_levels": [{"charges": "+3/-2", "above_valence_band_eV": null, "below_conduction_band_eV": null}, {"charges": "-2/-3", "above_valence_band_eV": 2.94, "below_conduction_band_eV": 2.29}], "capture_of_a_carrier": {"charge_before": -2, "captures": "electron", "zero_phonon_line_eV": 2.29, "relaxation_energy_eV": 0.69, "mean_phonon_energy_meV": 78, "huang_rhys_factor": 8.9, "classical_barrier_to_nonradiative_capture_eV": 0.92, "emission_peak_if_radiative_eV": 1.59, "emission_width_at_300_K_eV": 0.58}}, "structure": {"cell": {"a": 10.018, "b": 6.231, "c": 7.364, "beta": 132.88}, "sites": [["Ga", "2a", 0, 0, 0], ["Al", "2a", 0.0854, 0, 0.6667], ["Al", "2a", 0.5012, 0, 0.0005], ["Al", "2a", 0.5827, 0, 0.666], ["Al", "4b", 0.2511, 0.2502, 0.5007], ["Al", "4b", 0.3348, 0.2494, 0.1681], ["N", "2a", 0.3109, 0, 0.0007], ["N", "2a", 0.3929, 0, 0.6667], ["N", "2a", 0.8053, 0, 1], ["N", "2a", 0.8928, 0, 0.6602], ["N", "4b", 0.0613, 0.2506, 0.5007], ["N", "4b", 0.1471, 0.2547, 0.1709]], "relaxed_in": "r²SCAN", "starting_structure": "an ordered model of a disordered alloy, made by putting other elements into a structure from the Materials Project or the Crystallography Open Database and relaxing it with the learned potential PET-OMat"}, "ground_state": {"method": "r²SCAN", "program": "our DFT code", "energy_above_hull_meV_per_atom": 3, "magnetic_order": "none"}, "notes_on_the_results": {"notes": ["VASP then relaxed the perfect cell and eight of the defect's structures in HSE06, on the same lattice. The perfect cell's atoms moved by up to 0.01 Å, which gained 0.01 eV, and the defect's structures were given the same moves beforehand. The valence-band top is the perfect cell's highest level, moved by r²SCAN's step from its k-point to the true top, and the gap of 5.2 eV is HSE06's by our DFT code.", "With r²SCAN, VASP also relaxed the states that are stable or nearly so in a larger supercell, of 128 atoms whose images lie 11.8 Å apart, and corrected them likewise. That changed their energies by −0.17 eV at +3, −0.03 eV at −2 and −0.07 eV at −3. HSE06 wasn't run in that cell, and its energies at those charges are given the same changes.", "As the Fermi level rises through the gap, the defect's charge seems to go from +3 to −2, then −3. (+3/−2) isn't settled: at a charge of +1, a further electron may well be held like the one before it, but this method can't show by how much. The charge of +3 may not be stable at all, since the state at a charge of −1 may lie lower. The charge of −2 may not be stable at all, since the state at a charge of +1 may lie lower. (−2/−3) lies 2.94 eV above the valence-band top and 2.29 eV below the conduction-band bottom.", "Counting from the valence-band top, the study from r²SCAN's energies, in the same gap, has (+3/−2) unsettled at 1.40 eV; (−2/−3) at 3.25 eV. That study's energy at a charge of −2 isn't plain r²SCAN's, whose self-interaction tends to spread a carrier. The trapped hole's energy is taken from its orbital, as calculated in the same structure without that carrier. Not all of that study's levels are settled.", "At a charge of −3, its 4 nearest N (at first 1.93 Å away) move about 0.2 Å outwards. At a charge of −2, with one unpaired electron and 74% of the atoms' spin on one N, its 4 nearest N (at first 1.93 Å away) move about 0.15 Å outwards. At a charge of +3, one N atom nearby moves 2.1 Å, into the empty site, and then has 3 N at 1.56 Å.", "The defect's own relaxation in HSE06 gained 0.01 eV at +3, 0.01 eV at +2, 0.18 eV at −2 and 0.01 eV at −3. With self-interaction taken out, the study in r²SCAN traps a hole 3.25 eV from the valence-band top, at a charge of −2. Methods can differ by half an eV or more on such a carrier, even on one structure.", "At a charge of −2 the defect can capture an electron from the conduction-band bottom, which frees 2.29 eV. The atoms then move, by 1.0 amu^½ Å in mass-weighted distance, and give 0.69 eV to phonons, so the emission peaks at 1.59 eV. Of that relaxation, 0.22 eV is the correction for the cell's size, mostly for the ions' polarisation beyond it. The motion and its forces are only those within the cell. By the forces that set off that motion, the phonons' mean energy is 78 meV, and so the Huang–Rhys factor is 8.9. That makes the band 0.55 eV wide at half its height in the cold, and 0.58 eV at 300 K. The two states' parabolas cross 0.92 eV up, which is the classical barrier to capture without light. Any error in HSE06's gap passes into these energies. Stiff modes rule the phonons' mean energy, so the Huang–Rhys factor is a lower bound. In our one test, HSE06 put the emission of C in GaN 0.6 eV too low.", "At a charge of −1 at least one starting structure didn't settle, or rearranged the whole cell, and is left out. At a charge of −1 or above, the vacancy's holes can bond the anions around it in many ways. So further starting structures brought those anions together, or moved one towards the empty site. The most promising new structures, if any, were also relaxed in r²SCAN, and count where it finds them clearly lower. A still lower one isn't ruled out.", "These further numbers aren't settled. States at a charge of +1, 0 and −1 aren't counted, since a carrier is held only weakly or loosely, and a distortion that wasn't calculated might trap it. If they are counted, then by HSE06's own states, at +3, +2, +1, 0, −1, −2 and −3, the metastable (+2/+1) lies 0.46 eV above the valence-band top, (+3/0) lies 0.97 eV above the valence-band top, (0/−1) lies 2.03 eV above the valence-band top, (−1/−2) lies 2.39 eV above the valence-band top and the uncounted state at a charge of +1 misses being stable by 0.10 eV.", "At a charge of +3 it has in effect become N on Ga's site beside a vacancy of N. No barrier to that change was calculated, so a plain vacancy may persist, with other levels. Only the nearest neighbours are listed, so longer bonds may be left out.", "HSE06 often makes so wide a gap too narrow, by a few tenths of an eV or, in the widest, by over 2 eV, so levels may lie further from one edge or both than is given, and one just inside the true gap may be missed."]}, "run_times": {"this_property": ["Our DFT code, r²SCAN single point (16 atoms, 63 k-points): 11 s on 4 vCPUs (Intel Xeon Platinum 8259CL).", "Our DFT code, HSE06 single point (16 atoms, 32 k-points): 27 s on 16 vCPUs (Intel Xeon).", "Our DFT code, r²SCAN single point with band energies (16 atoms, 108 k-points, bands at 4 k-points): 22 s on 4 vCPUs (Intel Xeon Platinum 8259CL).", "Our DFT code, r²SCAN DFPT Γ-point phonons, permittivity and Born charges with their ground state (16 atoms, 63 k-points, further k-points of its own for the field's response): 81 s on 4 vCPUs (Intel Xeon 6975P-C).", "pydefect, finite-size charge corrections, 65 runs: 1 to 4 s each on 4 vCPUs, summing to 2.4 min.", "Its runs, timed or not, include those on the perfect crystal, and the semilocal search for the defect's structures."]}}